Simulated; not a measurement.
{"material": "amorphous Ge₅₀Sb₁₁Se₃₉", "nominal_atomic_percent": {"Ge": 50.0, "Sb": 11.0, "Se": 39.0}, "how_its_cells_were_made": "A learned potential (a NEP) cooled 6 melts of about 100 atoms (starting temperature 1200 K) at 0.7 K/ps, under 0.3 GPa, and another, PET-MAD, annealed them. VASP, in r²SCAN+rVV10 without spin, then relaxed each glass's atoms and volume at 0 K. The melts were cooled under a load, which was chosen to bring six trial glasses near their measured densities. So fast a quench leaves more disorder than a real glass has, and the composition may really crystallise or unmix.", "cells": 6, "density": {"method": "The volume that VASP's r²SCAN+rVV10 gave after the learned potential's quench.", "known_error": "It was about 4% under the measured density in 32 chalcogenide glasses and films.", "g_per_cm3": 5.04}, "thermal_conductivity": {"method": "Calculated by the harmonic theory of Allen and Feldman, in r²SCAN+rVV10 without spin, by our plane-wave PAW DFT code. That relaxed each cell's atoms again at its volume, to 0.003 eV/Å, and found its force constants by perturbation theory, at 300 eV and Γ. They were interpolated to 4×4×4 wavevectors, with the long-ranged forces of the Born charges. Those forces are left out in cells 4, 5 and 6, where the filled and empty levels at that k-point, which may be a defect's, lie within 0.5 eV, and the levels there are smeared by 0.05 eV. A mode's diffusivity sums its couplings to the others by the heat flux, and we gave that sum's delta function a Gaussian's standard deviation of 0.41 to 0.44 meV, which is four spacings of the lower half of the modes. The modes have Bose–Einstein statistics, and the structure is frozen at every temperature. Anharmonicity, the long free paths of sound waves, any electrons' heat and a film's interfaces are left out.", "known_error": "It usually reads low, and it failed its check on changes. For about 35 chalcogenide glasses and films at room temperature, it gave a median of about 0.75 of the measured value, and 0.6 to 1.15 for eight in ten. Most bulk selenides read about 0.7, as did Ge₂Sb₂Te₅, the best-measured film, while one laboratory's films and two Te-rich glasses mostly read high. It followed the changes among bulk Ge–Ga–Se glasses, but among like tellurides it did worse than assuming none. Other temperatures are unchecked, and many such glasses soften or crystallise below 600 K.", "numerical_tests": "In tests on about ten chalcogenide cells, another k-point moved the value at 300 K by up to 4%, and the recommended 500 eV by about 1% at most. Leaving out the Born charges' forces lowered it by 2 to 6%. VASP's force constants, with our own sum, gave 7% more in one cell. Twice the atoms moved GeSe₂'s by −1 ± 3%.", "at_300_k_w_per_m_k": 0.204, "its_standard_error_over_the_cells": 0.005, "by_cell_at_300_k_w_per_m_k": {"1": 0.215, "2": 0.187, "3": 0.214, "4": 0.191, "5": 0.216, "6": 0.203}, "thermal_diffusivity_at_300_k_mm2_per_s": 0.137, "by_temperature_w_per_m_k": {"100 K": 0.181, "150 K": 0.194, "200 K": 0.2, "250 K": 0.203, "300 K": 0.204, "400 K": 0.206, "500 K": 0.207, "600 K": 0.207}}, "minimum_thermal_conductivity": {"method": "Cahill and Pohl's formula, for comparison, with the speeds of sound from Voigt's averages of VASP's r²SCAN+rVV10 elastic constants. For those a learned potential proposed how the ions follow a strain.", "known_error": "It reads high. For about 35 chalcogenides, the value at 300 K was a median 1.3 times the measured one, and 1.1 to 2.1 for eight in ten. Such cells' Young's moduli average about 14% under the measured ones, so the speeds are probably a little low.", "longitudinal_and_transverse_speeds_km_per_s": [3.02, 1.71], "at_300_k_w_per_m_k": 0.39, "at_high_temperature_w_per_m_k": 0.4}, "thermodynamics": {"method": "Our harmonic sums over the same r²SCAN+rVV10 modes of our DFT code, at constant volume.", "known_error": "They weren't checked against measurements. They leave out anharmonicity, expansion, the glass transition and the configurational entropy.", "heat_capacity_j_per_g_k": {"100 K": 0.217, "150 K": 0.259, "200 K": 0.279, "250 K": 0.289, "300 K": 0.295, "400 K": 0.301, "500 K": 0.304, "600 K": 0.306}, "vibrational_entropy_at_300_k_j_per_k_and_mole_of_atoms": 39.8, "zero_point_energy_mev_per_atom": 26.5}, "vibrations": {"method": "Our sums over the same harmonic r²SCAN+rVV10 modes and Allen–Feldman diffusivities of our DFT code, with the cells pooled. A participation ratio is 1 where all atoms share a mode's energy equally.", "known_error": "They weren't checked against measurements. In four cells of various glasses, VASP's wavenumbers agreed within about 5 cm⁻¹ (root mean square). So small a cell describes the lowest band poorly, and overstates a localised mode's participation ratio.", "columns": ["per cent of the modes", "their mean diffusivity in mm²/s", "per cent of the conductivity at 300 K", "their mean participation ratio at Γ", "per cent of the infrared intensity at Γ, by the Born charges of cells 1, 2 and 3"], "by_wavenumber_per_cm": {"0 to 20": [0.9, 0.912, 6.5, 0.23, 0.3], "20 to 40": [5.7, 0.377, 16.4, 0.41, 2.5], "40 to 60": [10.0, 0.267, 20.4, 0.48, 3.5], "60 to 80": [12.1, 0.212, 19.5, 0.5, 5.4], "80 to 100": [11.7, 0.159, 14.0, 0.49, 7.5], "100 to 120": [7.5, 0.116, 6.5, 0.39, 6.6], "120 to 140": [4.8, 0.087, 3.1, 0.29, 7.6], "140 to 160": [5.5, 0.07, 2.8, 0.26, 9.7], "160 to 180": [6.2, 0.066, 3.0, 0.26, 12.8], "180 to 200": [6.6, 0.05, 2.4, 0.22, 10.4], "200 to 220": [6.9, 0.037, 1.8, 0.2, 11.1], "220 to 240": [6.9, 0.034, 1.6, 0.18, 6.8], "240 to 260": [6.8, 0.026, 1.2, 0.15, 7.7], "260 to 280": [5.7, 0.017, 0.7, 0.12, 5.2], "280 to 300": [2.5, 0.006, 0.1, 0.06, 2.6], "300 to 320": [0.2, 0.002, 0.0, 0.03, 0.2]}}, "dielectric_response": {"method": "Perturbation theory in r²SCAN+rVV10 by our DFT code, on one shifted k-point, with the ions' part from the harmonic modes at Γ. One soft mode can dominate that part in a cell, so these are medians over cells 1, 2 and 3.", "known_error": "These weren't checked against measurements, and defect levels in a quenched cell's gap can inflate them. In 99 chalcogenide cells the electronic constant was a median 6% above that of a method in VASP, and the static one 9%. In cells 1, 2 and 3, the program warned that the k-points may be too few for this response.", "electronic_dielectric_constant": 16.4, "static_dielectric_constant": 32.8, "mean_born_charges_e": {"Ge": 1.51, "Sb": 1.45, "Se": -2.32}}, "run_times": ["r²SCAN+rVV10 relaxation, perturbation theory with a field and Allen–Feldman sums in our DFT code, 3 runs (97 to 101 atoms): 634 to 927 s each on 16 vCPUs (AMD EPYC).", "r²SCAN+rVV10 relaxation, perturbation theory and Allen–Feldman sums in our DFT code, 3 runs (97 to 103 atoms): 969 to 1,033 s each on 16 vCPUs (AMD EPYC)."]}